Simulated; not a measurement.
{"formula": "Sc2MnGa8", "space_group": "P4/mmm", "property": "magnetocrystalline anisotropy and orbital moments", "method": {"name": "r²SCAN with spin–orbit coupling, in the projected form, by second variation, summed by tetrahedra", "program": "dft", "known_error": "On 20 ferromagnetic metals in our tests, given their measured structures and orders, it had the measured easy direction for 16 and the anisotropy constant within a factor of two for 10, but another order can reverse its sign. r²SCAN has no unique form for spins that can tilt. On 60 random magnets with small cells, in the DFT code but with smearing, older PAW data and coarser k-meshes, the spin–orbit part in its multicollinear form, which we trust less, differed from the projected form's by a median of 21%, and had the other sign for 6. In the projected form, second variation came within 10% of self-consistent runs for 56 of the 58 of those that had both."}, "notes": ["The anisotropy is for 0 K, and includes the dipolar energy. We haven't tested the orbital moments against measurements.", "An element's sites are numbered as they come in the structure.", "The remaining notes are on the crystal's structure and ground state.", "r²SCAN can give a metal moments that are too large, or that the real one lacks, and can choose the wrong order."], "structure": {"cell": {"a": 4.085, "c": 11.018}, "sites": [["Sc", "2g", 0, 0, 0.3165], ["Mn", "1a", 0, 0, 0], ["Ga", "2e", 0, 0.5, 0.5], ["Ga", "2h", 0.5, 0.5, 0.3113], ["Ga", "4i", 0, 0.5, 0.1322]], "relaxed_in": "r²SCAN", "starting_structure": "a calculated one, made by putting other elements into a structure from the Materials Project or the Crystallography Open Database and relaxing it with the learned potential PET-OMat"}, "values": {"anisotropy_constant_MJ_per_m3": -0.12, "anisotropy_energy_meV_per_magnetic_atom": -0.14, "easy_plane_at_right_angles_to": "c", "direction_is_clear_of_the_k_point_error": true, "orbital_moments_μB": {"spins along c": {"Sc": -0.003, "Mn": 0.007}, "spins along a": {"Sc": -0.002, "Mn": 0.02}}}, "ground_state": {"method": "r²SCAN", "program": "dft", "energy_above_hull_meV_per_atom": 8, "magnetic_order": "antiferromagnetic"}, "notes_on_the_results": {"notes": ["In the calculated order, spins are parallel out to 9.14 Å, and opposed in all of the Mn–Mn pairs at 11.02 Å and in none at 11.56 Å. The real crystal's pattern can be another.", "Spin–orbit coupling is added to the collinear state by second variation. In r²SCAN the spin moments within atomic spheres are Sc ±0.03, Mn ±2.85, Ga3 ±0.04 μB.", "The spins lie in the plane at right angles to c. Along c they cost 0.138 meV per magnetic atom more, so K = −0.120 MJ/m³, to within about 0.003 from the k-points and how they are summed.", "In meV per magnetic atom, the energy along a less that along c is made of −0.101 from spin–orbit coupling in second variation with smearing, +0.005 from removing the smearing and −0.042 from the dipolar fields between the atoms (without a sample's shape). Half the change in each element's spin–orbit energy is Sc −0.008, Mn −0.121, Ga +0.027. That splits what two elements cause together equally between them, and would add up to the first part if second order were exact.", "Orbital moments are means over a site's atoms, projected on orthogonalised (Löwdin) atomic orbitals, in second variation, and positive where parallel to the atom's spin.", "The dipolar part is summed over the spin density of the run without spin–orbit coupling. It leaves out each atom's field on itself, taking an atom to be all the points that lie nearest to it. With touching spheres as the atoms, it would be −0.044 meV per magnetic atom, in place of −0.042.", "In its projected form, r²SCAN sees the spin density only along the direction that is being tested, so a tilt of the spins away from that direction has no exchange field.", "The finest k-mesh has 784 points. The directions' energies are summed on it by tetrahedra, which have no smearing but converge more slowly with the k-mesh. The density, the spin and orbital moments and the elements' shares have a Gaussian smearing of 0.1 eV. The PAW data and the cutoff, of 528 eV, are the defaults of the DFT code."]}, "run_times": {"this_property": ["r²SCAN single point (22 atoms, 98 k-points, spin-polarised): 12 s on 8 vCPUs (Intel Xeon).", "NumPy and SciPy, dipolar sum over the spin density: 6 s on 8 vCPUs (Intel Xeon).", "r²SCAN single point with force-theorem magnetic anisotropy, continued from the converged state, 2 runs (22 atoms, 98 k-points, spin-polarised): 74 s and 3.2 min (784-point k-mesh for the non-self-consistent bands) on 8 vCPUs (Intel Xeon).", "Together these used 38 vCPU-minutes."]}}